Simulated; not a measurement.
{"formula": "CaLa2Pt4Ge3", "space_group": "P-4m2", "property": "relaxed structure and formation energy", "method": {"name": "r²SCAN", "program": "our DFT code", "known_error": "On alloys and other crystals with few anions or none in our tests, it missed measured formation enthalpies by 0.05 eV per atom and volumes by 1.5% on average. Its competing phases and elements may have used any of our builds. Put on one zero, their energies agreed within 0.13 meV per atom in nine of ten, but about one magnetic run in fifty ended in another state."}, "notes": ["A learned potential took the relaxation's first steps, and DFT finished it. No distortion of lower symmetry was looked for, except any that an order of spins or orbitals brings, so the crystal may be unstable against one.", "The values with spin–orbit coupling rest on a further run, with no atom moved. All the others leave it out. In our tests on six compounds, our DFT code and VASP differed by 0.01 eV per atom on average in the coupling's effect on the formation energy.", "The hull is built from a list of measured and predicted phases of these elements, in the same method. Most of those were relaxed by a learned potential and then loosely by DFT, which in a few left the potential's cell as it was.", "In our tests the cohesive energies of 22 transition metals missed by 0.4 eV per atom on average, and a compound carries its elements' errors in proportion.", "The states at the Fermi level are averaged over about 0.1 eV.", "A label such as Pt1 counts that element's sites, in the structure's order.", "The formation energy is relative to fcc Ca, double hcp La, fcc Pt and diamond Ge.", "Our list of phases has no other structure of this formula, so none was compared."], "values": {"formation_energy_eV_per_atom": -0.995, "energy_above_hull_meV_per_atom": 113, "cohesive_energy_eV_per_atom": 5.43, "band_gap_eV": 0.0, "states_at_fermi_level_per_eV_per_atom": 0.54, "unenhanced_sommerfeld_coefficient_mJ_per_K2_per_mol_of_atoms": 1.26, "density_g_per_cm3": 10.53, "volume_Å3_per_atom": 20.76, "magnetic_order": "none", "formation_energy_with_spin_orbit_eV_per_atom": -0.972, "band_gap_with_spin_orbit_eV": 0.0, "states_at_fermi_level_with_spin_orbit_per_eV_per_atom": 0.54, "dimensions_of_bonding": 3, "is_polar": false, "nearest_neighbours_Å": {"Pt–Ge": 2.45, "Ca–Pt": 2.76, "La–Ge": 3.3}, "neighbours": {"Ca": "4 Pt at 2.76 Å, 4 Ge at 3.08 Å and 4 La at 3.67 Å [distorted cuboctahedron]", "La": "6 Ge (4 at 3.30 and 2 at 3.67 Å), 8 Pt (4 at 3.32 and 4 at 3.33 Å) and 2 Ca at 3.67 Å [1 more Ge at 3.82 Å]", "Pt1 and Pt2": "4 Ge at 2.55 Å, 4 Pt at 3.08 Å and 4 La at 3.32 Å", "Pt3": "3 Ge (1 at 2.45 and 2 at 2.76 Å), 2 Ca at 2.76 Å and 4 La at 3.33 Å", "Ge1": "4 Pt at 2.76 Å, 4 Ca at 3.08 Å and 4 La at 3.67 Å [distorted cuboctahedron]", "Ge2": "5 Pt (1 at 2.45 and 4 at 2.55 Å) and 4 La at 3.30 Å [1 more La at 3.82 Å]"}, "lowest_mixture_of_other_formulas": [{"formula": "LaPtGe", "space_group": "I4_1md", "share_of_atoms": 0.429, "formation_energy_eV_per_atom": -1.206, "structure_is_from": "the Materials Project"}, {"formula": "LaPt2Ge2", "space_group": "P2_1/c", "share_of_atoms": 0.286, "formation_energy_eV_per_atom": -1.045, "structure_is_from": "the Materials Project"}, {"formula": "Ca4Pt4Ge3", "space_group": "C2/c", "share_of_atoms": 0.157, "formation_energy_eV_per_atom": -1.022, "structure_is_by_analogy": true}, {"formula": "CaPt2", "space_group": "Fd-3m", "share_of_atoms": 0.129, "formation_energy_eV_per_atom": -1.024, "structure_is_from": "the Materials Project"}], "energy_above_that_mixture_meV_per_atom": 113}, "structure": {"cell": {"a": 4.36, "c": 10.923}, "sites": [["Ca", "1a", 0, 0, 0], ["La", "2g", 0, 0.5, 0.2706], ["Pt", "1c", 0.5, 0.5, 0.5], ["Pt", "1d", 0, 0, 0.5], ["Pt", "2g", 0, 0.5, 0.8446], ["Ge", "1b", 0.5, 0.5, 0], ["Ge", "2g", 0, 0.5, 0.6204]], "relaxed_in": "r²SCAN", "before_relaxation": {"source": "a calculated one from the Alexandria database", "space_group": "P-4m2", "cell": {"a": 4.359, "c": 11.143}, "sites": [["Ca", "1a", 0, 0, 0], ["La", "2g", 0, 0.5, 0.2708], ["Pt", "1c", 0.5, 0.5, 0.5], ["Pt", "1d", 0, 0, 0.5], ["Pt", "2g", 0, 0.5, 0.8415], ["Ge", "1b", 0.5, 0.5, 0], ["Ge", "2g", 0, 0.5, 0.6198]]}}, "notes_on_the_results": {"notes": ["No lower state came from starting with parallel or opposed spins."]}, "run_times": {"relaxation_and_ground_state": ["The learned potential PET-MAD, first guess at the structure, which DFT may not use (10 atoms): 10 s on 4 vCPUs (Intel Xeon).", "Our DFT code, r²SCAN single point, 8 runs: from 15 s (10 atoms, 144 k-points, light settings) to 95 s (20 atoms, 72 k-points, spin-polarised, light settings) on 4 vCPUs (Intel Xeon), summing to 5.3 min.", "Our DFT code, r²SCAN single point, 2 runs (20 atoms, 72 k-points, spin-polarised, light settings): 32 to 55 s each on 16 vCPUs (Intel Xeon).", "Our DFT code, r²SCAN relaxation (10 atoms, 196 k-points, 7 steps): 15 s on 16 vCPUs (Intel Xeon).", "Our DFT code, r²SCAN single point with band energies (10 atoms, 256 k-points, bands at 121 k-points): 21 s on 16 vCPUs (Intel Xeon).", "Our DFT code, r²SCAN single point with density of states (10 atoms, 147 k-points, 1,176-point k-mesh for the density of states): 19 s on 16 vCPUs (Intel Xeon).", "Our DFT code, r²SCAN+SOC single point with density of states (10 atoms, 147 k-points, 1,176-point k-mesh for the density of states): 1.8 min on 16 vCPUs (Intel Xeon).", "Together these used 88 vCPU-minutes."]}}